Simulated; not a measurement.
{"formula": "YbGa6", "space_group": "P4/nbm", "property": "Bader charges", "method": {"name": "r²SCAN, with Bader's analysis of the density", "program": "our DFT code", "known_error": "In our tests on over 100 crystals, our DFT code's and VASP's mean charges of an element differed by 0.01 e in the median, and by about 0.3 e at most, in perchlorates, where our DFT code's match a calculation with all the electrons."}, "notes": ["Sites are numbered by element in the order of the structure's list, and are given only where an element's atoms differ by 0.05 e or more.", "A Bader charge is not an oxidation state: in a salt it's usually smaller, and in an alloy it also counts how the atoms share the space.", "Our own script averages the atoms' charges, and gives any maximum of the density on a bond between two like atoms of a non-metal or metalloid to those atoms.", "Electrons between the atoms, as in an electride, count as an atom's unless the density has a maximum there.", "The values leave out spin–orbit coupling.", "The remaining notes are on the crystal's structure and ground state.", "r²SCAN binds trivalent Yb too weakly, by about 0.6 eV for each Yb atom beyond its usual error, and divalent YbCl₂ by 0.4, in our tests against measurement. It also puts Yb's filled 4f levels too high, which narrows the gap of a compound of divalent Yb or closes it."], "caution": "The crystal's structure or ground state is in some doubt; see the notes after the results.", "structure": {"origin_choice": 2, "cell": {"a": 5.947, "c": 7.63}, "sites": [["Yb", "2c", 0.75, 0.25, 0], ["Ga", "4g", 0.25, 0.25, 0.1579], ["Ga", "8m", 0.0271, 0.9729, 0.342]], "relaxed_in": "r²SCAN", "starting_structure": "a calculated one from the Materials Project"}, "values": {"mean_charges_e": {"Yb": 1.37, "Ga": -0.23}, "charges_of_unlike_sites_e": {"Ga1": -0.51, "Ga2": -0.09}, "mean_basin_volumes_Å3": {"Yb": 17.2, "Ga": 19.6}}, "ground_state": {"method": "r²SCAN", "program": "our DFT code", "energy_above_hull_meV_per_atom": 6, "magnetic_order": "none"}, "notes_on_the_results": {"notes": ["The remaining notes are on the crystal's structure and ground state.", "The crystal lies 6 meV per atom above another structure of this formula, one built by analogy in space group P2/c.", "Spin–orbit coupling takes the ground state's density of states at the Fermi level from 0.32 to 0.55 per eV per atom. So large a change may come from a sharp peak, and is then unreliable."]}, "run_times": {"this_property": ["Our DFT code, r²SCAN single point with Bader charges (14 atoms, 360 k-points): 68 s on 4 vCPUs (AMD EPYC)."]}}